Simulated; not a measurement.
{"property": "how strain changes a hop's barrier", "host": "silicon", "formula": "Si", "defect": "an interstitial B", "symbol": "B_i", "method": "Plane-wave PAW DFT, in a supercell of 256 sites with one k-point away from Γ, Gaussian smearing of 0.01 eV and no symmetry, at 0 K and without vibrations, dispersion or spin–orbit coupling. The starts are the lowest form and the highest saddle of the lowest path for long-range travel that a search with elastic bands had found in r²SCAN, without strain and with an older build. r²SCAN relaxed the atoms to 0.005 eV/Å without strain, and to 0.01 at each strain of the series. The saddle, to twice those forces, came from a minimum-mode search that tested its curvature and order once but not its ends, and was mostly followed by relaxations across that mode and our own Newton steps along it. HSE06 and PBEsol each moved the atoms again, without strain. Each method has its own lattice and elastic constants, and its cutoff's middle is 450 eV in r²SCAN, 390 eV in HSE06 and 390 eV in PBEsol. Each relaxed cell was searched for lower electronic states. A strained one starts from the unstrained structure and magnetic order, so another form may come lower under strain. Dipoles come from the stress less the perfect supercell's, averaged over the defect's own symmetry. Charged formation energies have Kumagai and Oba's correction, with r²SCAN's static permittivity and its slope in the strain. Their dipoles take the band edge's own slope, in place of the program's estimated offset. A barrier is a plain difference of energies.", "known_error": "This kind missed its check against measurements. The main methods missed five measured migration volumes, all small, by 93% of their mean size on average. Only one was in a host with a gap, germanium, where r²SCAN has the right sign but over twice the size. No saddle's anisotropy was checked. A migration volume can depend on the supercell's size, mostly in oxides and Ge. In r²SCAN a larger supercell changed 13 of 77 migration volumes by over 10% and 0.5 Å³, with a median of 19% among those. Ten of them were among the 32 in oxides, and two among the five in Ge.", "definitions": "Strain and stress are positive in tension. The conventional cell's a lies along x and its b in the plane of x and y, and tensors are listed as xx, yy, zz, yz, xz and xy. The elastic dipole is minus the formation energy's slope in the strain, with the atoms' chemical potentials fixed. The relaxation volume is that energy's slope in the pressure, where 1 Å³ is 6.24 meV/GPa. It's the crystal's change of volume at a fixed number of sites. An atom's listed neighbours are only its nearest, and may leave out bonds that are over about a tenth longer. A charged defect's values depend on where its electrons go, and have the Fermi level tied to the valence band's top unless they name the conduction band. Where a strain splits either edge, dipoles and slopes take its mean. The barrier is the saddle's energy over the lowest form's, which needn't lie beside it, and leaves out the defect's formation. The migration dipole is the saddle's less the mean over the lowest form's orientations, and a positive migration volume means that pressure raises the barrier. Under biaxial strain the crystal is a film on the named plane with a free face, and under uniaxial stress a bar along the named direction with free sides, both by linear elasticity. Slopes are for the printed orientation under each equivalent plane or direction. The series takes at each sign the one that lowers the energy most, as if the defect could turn, and does so for the form and the saddle separately, so it gives the easiest copy of this hop, which needn't be enough for long-range travel. The barrier's slopes hold only while a strain splits the lowest form's orientations by less than kT.", "notes": ["Another saddle on the path lay within 0.15 eV of this one, and could become the highest under strain.", "This charge needn't be the stable one at a given Fermi level.", "The series changes the barrier by more than the margin at which the search met another path's top. No such rival was strained, so at the larger strains this needn't be the barrier to travel."], "host_crystal": {"space_group": "Fd-3m", "a_b_c_Å": {"r²SCAN": [5.444, 5.444, 5.444], "HSE06": [5.439, 5.439, 5.439], "PBEsol": [5.432, 5.432, 5.432]}, "volume_per_atom_Å3": {"r²SCAN": 20.17, "HSE06": 20.11, "PBEsol": 20.04}, "bulk_modulus_GPa": {"r²SCAN": 97, "HSE06": 98, "PBEsol": 94}, "elastic_constants_in_r²SCAN_GPa": {"C11": 168, "C12": 61, "C44": 81}, "band_gap_eV": {"r²SCAN": 0.77, "HSE06": 1.14, "PBEsol": 0.47}, "gap_under_pressure_meV_per_GPa": {"r²SCAN": -17.7, "HSE06": -17.8, "PBEsol": -18.8}}, "lowest_form": {"charge": 1, "net_spin_μB": 0, "structure_in_r²SCAN": {"point_group_within_0.04_Å": "3m", "in_words": "One B has 5 Si at 2.02 to 2.24 Å, and lies on a site of Si, which in the perfect crystal has 4 neighbours at a mean 2.36 Å. One Si lies between the sites, with 1 B at 2.02 Å.", "nearest_atoms_Å": ["Si 0.58 -0.58 0.58", "B -0.58 0.58 -0.58", "Si -1.79 1.79 -1.79", "Si 0.69 -0.69 -1.93", "Si -1.93 -0.69 0.69", "Si 0.69 1.93 0.69"]}, "Bader_charges_and_volumes_in_r²SCAN": "B -1.56 e and 16.9 Å³; Si +0.58 e and 13.4 Å³", "elastic_dipole_eV": {"r²SCAN": [-2.2, -2.2, -2.2, 0.8, -0.8, 0.8], "HSE06": [-2.0, -2.0, -2.0, 0.9, -0.9, 0.9], "PBEsol": [-2.6, -2.6, -2.6, 0.9, -0.9, 0.9]}, "relaxation_volume_Å3": {"r²SCAN": -3.6, "HSE06": -3.2, "PBEsol": -4.5}, "relaxation_volume_with_the_Fermi_level_at_the_conduction_band_Å3": {"r²SCAN": -6.4, "HSE06": -6.1, "PBEsol": -7.5}}, "saddle": {"charge": 1, "net_spin_μB": 0, "structure_in_r²SCAN": {"point_group_within_0.04_Å": "3m", "in_words": "One B has 2 Si at 1.86 to 1.93 Å, and lies 0.70 Å from a site of Si, which in the perfect crystal has 4 neighbours at a mean 2.36 Å. One Si lies between the sites, with 1 B at 1.86 Å and 3 Si at 2.37 Å.", "nearest_atoms_Å": ["Si 0.54 -0.54 -0.54", "B -0.54 0.54 0.54", "Si -1.65 1.65 1.65", "Si -1.56 -1.32 -1.32", "Si 1.32 1.56 -1.32", "Si 1.32 -1.32 1.56"]}, "Bader_charges_and_volumes_in_r²SCAN": "B -1.34 e and 19.5 Å³; Si +0.38 e and 16.6 Å³", "elastic_dipole_eV": {"r²SCAN": [7.4, 7.4, 7.4, 2.3, -2.3, -2.3], "HSE06": [7.7, 7.7, 7.7, 2.3, -2.3, -2.3], "PBEsol": [8.8, 8.8, 8.8, 3.0, -3.0, -3.0]}, "relaxation_volume_Å3": {"r²SCAN": 12.2, "HSE06": 12.7, "PBEsol": 15.1}, "relaxation_volume_with_the_Fermi_level_at_the_conduction_band_Å3": {"r²SCAN": 9.4, "HSE06": 9.8, "PBEsol": 12.1}}, "hop": {"largest_moves_between_its_ends": "Si by (-0.8, 0.8, 0.7) Å, B by (-0.7, 0.7, 0.7) Å and Si by (-0.5, 0.5, 0.5) Å", "barrier_eV": {"r²SCAN": 0.74, "HSE06": 0.76, "PBEsol": 1.21}, "migration_dipole_eV": {"r²SCAN": [9.5, 9.5, 9.5, 2.3, -2.3, -2.3], "HSE06": [9.7, 9.7, 9.7, 2.3, -2.3, -2.3], "PBEsol": [11.5, 11.5, 11.5, 3.0, -3.0, -3.0]}, "migration_volume_Å3": {"r²SCAN": 15.8, "HSE06": 15.9, "PBEsol": 19.6}, "slopes_of_the_barrier": {"meV_per_%_of_biaxial_strain": {"(0 0 1), (0 1 0), (1 0 0)": {"r²SCAN": -121, "HSE06": -122, "PBEsol": -138}}, "meV_per_%_of_strain_under_uniaxial_stress": {"[1 1 0], [1 0 1], [0 1 -1]": {"r²SCAN": -33, "HSE06": -32, "PBEsol": -33}, "[1 -1 0], [1 0 -1], [0 1 1]": {"r²SCAN": -81, "HSE06": -82, "PBEsol": -96}}}, "classical_rates_with_an_assumed_prefactor_of_1e13_per_s": {"at_400_°C": {"log10_of_hops_per_s": {"r²SCAN": 7.4, "HSE06": 7.3, "PBEsol": 3.9}, "factor_at_1_GPa_of_pressure": {"r²SCAN": 0.18, "HSE06": 0.18, "PBEsol": 0.12}, "range_of_the_methods_in_decades": 3.5}, "at_1000_°C": {"log10_of_hops_per_s": {"r²SCAN": 10.1, "HSE06": 10.0, "PBEsol": 8.2}, "factor_at_1_GPa_of_pressure": {"r²SCAN": 0.41, "HSE06": 0.41, "PBEsol": 0.33}, "range_of_the_methods_in_decades": 1.8}}}, "agreement_of_the_methods": "Each of the defect's volumes and slopes has 3 methods. Of the 8 that aren't close to zero, they agree on every sign, and their range is a median 19% of the largest size.", "series_in_r²SCAN": {"hydrostatic_pressure": {"volume_change_%": [-1.5, 0.0, 1.5], "pressure_GPa": [1.5, 0.0, -1.4], "lowest_form": {"mean_distance_from_B_to_its_5_nearest_Si_Å": [2.157, 2.17, 2.184]}, "saddle": {"mean_distance_from_B_to_its_2_nearest_Si_Å": [1.883, 1.894, 1.906]}, "barrier_eV": [0.894, 0.744, 0.608]}, "biaxial_strain_on_(0 0 1)_unless_another_is_named": {"strain_%": [-2.0, -1.0, 0.0, 1.0, 2.0], "stress_GPa": [-3.91, -1.9, 0.0, 1.78, 3.46], "volume_change_per_unit_strain": 1.27, "lowest_form": {"mean_distance_from_B_to_its_5_nearest_Si_Å": [2.147, 2.158, 2.17, 2.182, 2.194]}, "saddle": {"mean_distance_from_B_to_its_2_nearest_Si_Å": [1.863, 1.877, 1.894, 1.902, 1.908]}, "barrier_eV": [0.969, 0.856, 0.744, 0.618, 0.487]}, "uniaxial_stress_along_[1 1 0]_unless_another_is_named": {"strain_%": [-1.0, 0.0, 1.0], "stress_GPa": [-1.76, 0.0, 1.69], "volume_change_per_unit_strain": 0.59, "lowest_form": {"direction": ["[1 -1 0]", null, "[1 1 0]"], "mean_distance_from_B_to_its_5_nearest_Si_Å": [2.164, 2.17, 2.175]}, "saddle": {"direction": ["[1 1 0]", null, "[1 -1 0]"], "mean_distance_from_B_to_its_2_nearest_Si_Å": [1.894, 1.894, 1.9]}, "barrier_eV": [0.787, 0.744, 0.661]}}, "run_times": ["r²SCAN relaxation and search for lower states of the perfect supercell, in the DFT code (256 atoms): 158 s on 16 vCPUs (AMD EPYC).", "r²SCAN relaxation and search for lower states, in the DFT code (257 atoms): 136 s on 16 vCPUs (AMD EPYC).", "r²SCAN relaxations and searches for lower states under strain of the perfect supercell, in the DFT code, 4 runs (256 atoms): 170 to 331 s each on 16 vCPUs (AMD EPYC).", "r²SCAN relaxations and searches for lower states under strain, in the DFT code (257 atoms): 759 s on 16 vCPUs (AMD EPYC).", "r²SCAN saddle search and search for lower states, in the DFT code (257 atoms): 634 s on 16 vCPUs (AMD EPYC).", "r²SCAN saddle searches and searches for lower states under strain, in the DFT code (257 atoms): 2,113 s on 16 vCPUs (AMD EPYC).", "HSE06 relaxation and search for lower states of the perfect supercell, in the DFT code (256 atoms): 30 s on one H200.", "HSE06 relaxation and search for lower states, in the DFT code (257 atoms): 36 s on one H100.", "HSE06 saddle search and search for lower states, in the DFT code (257 atoms): 48 s on one H100.", "PBEsol relaxation and search for lower states of the perfect supercell, in the DFT code (256 atoms): 60 s on 16 vCPUs (AMD EPYC).", "PBEsol relaxation and search for lower states, in the DFT code (257 atoms): 89 s on 16 vCPUs (AMD EPYC).", "PBEsol saddle search and search for lower states, in the DFT code (257 atoms): 337 s on 16 vCPUs (AMD EPYC)."]}